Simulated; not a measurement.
{"formula": "CuNi2Fe3(PO4)6", "space_group": "R3", "property": "magnetic ground state among collinear orders", "method": {"name": "r²SCAN+U (U = 3 eV on Cu, 2.4 eV on Ni and 2.5 eV on Fe)", "program": "dft", "known_error": "On oxides and halides with a U in our tests, it told rightly whether a magnet has a net moment or is an antiferromagnet in 158 of 184, missed measured ordered moments by 0.3 μB on average, and gave an order to 10 of 11 that really have none. Its competing phases and elements may have used any of our builds. Put on one zero, their energies agreed within 0.13 meV per atom in nine of ten, but about one magnetic run in fifty ended in another state."}, "notes": ["The moments are spins alone, and a site's is that within a sphere whose radius is about 0.4 of its atom's shortest bond.", "A label such as Ni1 counts that element's sites, in the structure's order.", "The polarisation is averaged over about 0.1 eV.", "Moments that are too large can reverse the polarisation's sign, as they do in iron."], "caution": "Some of these results are doubtful; see the notes after them.", "structure": {"cell": {"a": 8.515, "c": 20.308}, "sites": [["Cu", "3a", 0, 0, 0.0035], ["Ni", "3a", 0, 0, 0.1444], ["Ni", "3a", 0, 0, 0.6446], ["Fe", "3a", 0, 0, 0.2878], ["Fe", "3a", 0, 0, 0.5002], ["Fe", "3a", 0, 0, 0.7883], ["P", "9b", 0.0369, 0.6674, 0.0604], ["P", "9b", 0.0391, 0.3719, 0.562], ["O", "9b", 0.0063, 0.2023, 0.9583], ["O", "9b", 0.0101, 0.8083, 0.4556], ["O", "9b", 0.0176, 0.1809, 0.5705], ["O", "9b", 0.0199, 0.8384, 0.0706], ["O", "9b", 0.138, 0.6712, 0.9984], ["O", "9b", 0.1433, 0.4661, 0.5001], ["O", "9b", 0.1663, 0.6781, 0.385], ["O", "9b", 0.1676, 0.4847, 0.8853]], "relaxed_in": "r²SCAN+U (U = 3 eV on Cu, 2.4 eV on Ni and 2.5 eV on Fe)", "starting_structure": "a calculated one from the Alexandria database"}, "values": {"magnetic_order": "ferrimagnetic", "kind_of_order_is_decided_in_this_method": true, "net_moment_μB_per_formula_unit": 15.14, "magnetisation_T": 0.42, "site_moments_μB": {"Cu": -1.08, "Ni1": 1.74, "Ni2": 1.73, "Fe1": 3.89, "Fe2": 3.87, "Fe3": 3.89, "O1": -0.16, "O2": 0.03, "O4": -0.09, "O5": 0.04, "O6": 0.04, "O7": 0.04, "O8": 0.03}, "spin_polarisation_at_fermi_level_percent": 73, "list_of_orders": [{"order": "the ground state's order (spins opposed in all of the Cu–Ni1 pairs at 2.87 Å, none of the Fe1–Ni1 pairs at 2.93 Å, none of the Fe3–Ni2 pairs at 2.95 Å, none of the Fe1–Fe2 pairs at 4.31 Å and all of the Cu–Fe3 pairs at 4.35 Å)", "energy_meV_per_magnetic_atom": -12.2}, {"order": "spins opposed in none of the Cu–Ni1 pairs at 2.87 Å, all of the Fe1–Ni1 pairs at 2.93 Å, none of the Fe3–Ni2 pairs at 2.95 Å, none of the Fe1–Fe2 pairs at 4.31 Å and all of the Cu–Fe3 pairs at 4.35 Å", "energy_meV_per_magnetic_atom": -5.2}, {"order": "spins opposed in all of the Cu–Ni1 pairs at 2.87 Å, all of the Fe1–Ni1 pairs at 2.93 Å, none of the Fe3–Ni2 pairs at 2.95 Å, all of the Fe1–Fe2 pairs at 4.31 Å and all of the Cu–Fe3 pairs at 4.35 Å", "energy_meV_per_magnetic_atom": -3.7}, {"order": "parallel spins", "energy_meV_per_magnetic_atom": 0}, {"order": "Cu and Ni opposed to Fe (spins opposed in none of the Cu–Ni1 pairs at 2.87 Å, all of the Fe1–Ni1 pairs at 2.93 Å, all of the Fe3–Ni2 pairs at 2.95 Å, none of the Fe1–Fe2 pairs at 4.31 Å and all of the Cu–Fe3 pairs at 4.35 Å)", "energy_meV_per_magnetic_atom": 6.8}, {"order": "Cu and Fe opposed to Ni (spins opposed in all of the Cu–Ni1 pairs at 2.87 Å, all of the Fe1–Ni1 pairs at 2.93 Å, all of the Fe3–Ni2 pairs at 2.95 Å, none of the Fe1–Fe2 pairs at 4.31 Å and none of the Cu–Fe3 pairs at 4.35 Å)", "energy_meV_per_magnetic_atom": 12.6}]}, "ground_state": {"method": "r²SCAN+U", "program": "dft", "energy_above_hull_meV_per_atom": 102}, "notes_on_the_results": {"notes": ["By their coarse meshes of k-points, the list's energies can be several meV off.", "Spins are opposed in all of the Cu–Ni1 pairs at 2.86 Å and in none of the Fe1–Ni1 pairs at 2.91 Å.", "This is the lowest state found from 50 collinear starts. The list's distances and energies, per Cu or Ni or Fe atom, are from rougher runs with fewer k-points, on the structure relaxed from parallel spins. With the two compared states relaxed and with the full k-points, this state lies 15.9 meV per Cu or Ni or Fe atom below parallel spins. The list leaves out further states, from −3.1 up.", "The electrons with a U may settle in several states, and this is the lowest that a search found in this cell.", "The ground state's Fermi level lies about 0.2 eV below a gap of about 1.0 eV, with 2 holes between them for every 36 atoms. The minority spin has a gap of 2.56 eV, with the Fermi level within 0.05 eV of its lower edge.", "The crystal comes out as a metal with its U, which suits insulators: a U favours moments, and an order of charges or orbitals that would open a gap can be missed."]}}